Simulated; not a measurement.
{"formula": "FeSb4", "space_group": "C222_1", "property": "effective masses", "method": {"name": "r²SCAN without spin–orbit coupling or phonons, as the bare bands' conductivity masses, averaged over each edge's carriers at 300 K", "program": "The DFT code and BoltzTraP2 26.3.1", "known_error": "We have no test on the edges of a gap that may lie between d levels, whose masses depend strongly on the functional."}, "notes": ["A carrier's mass is the harmonic mean over directions.", "The distance to the next band is the least at one k-point, among the states within 0.1 eV of the edge.", "Spin–orbit coupling on its heavy atoms can change the masses markedly.", "Coordinates of k are in the reciprocal axes of the conventional cell.", "The remaining notes are on the crystal's structure and ground state.", "r²SCAN puts the magnetic metals Cr, Fe and Co too low in energy beside many of their compounds, so one that has been made can seem unstable, most of all where that element is among its competing phases."], "caution": "Some of these results are doubtful; see the notes after them.", "values": {"electron_mass_mₑ": 1.1, "electron_masses_by_direction_mₑ": {"along a": 0.93, "along c": 1.1, "along b": 1.3}, "electron_density_of_states_mass_mₑ": 3.0, "effective_density_of_conduction_states_at_300_K_per_cm3": 1.3e+20, "conduction_bottom_at": "near k = (0, 0.89, 0.33)", "distance_to_the_next_conduction_band_eV": 0.0, "hole_mass_mₑ": 2.1, "hole_masses_by_direction_mₑ": {"along a": 1.3, "along c": 2.2, "along b": 5.9}, "hole_density_of_states_mass_mₑ": 4.9, "effective_density_of_valence_states_at_300_K_per_cm3": 2.8e+20, "valence_top_at": "near k = (0.51, 0, 0.01)", "distance_to_the_next_valence_band_eV": 0.14}, "structure": {"cell": {"a": 6.025, "b": 12.193, "c": 6.576}, "sites": [["Fe", "4b", 0, 0.1854, 0.25], ["Sb", "8c", 0.185, 0.1955, 0.6098], ["Sb", "8c", 0.2313, 0.4714, 0.7095]], "relaxed_in": "r²SCAN", "starting_structure": "a guess, made by putting other elements into another crystal's structure, and relaxing or resizing it with learned potentials"}, "ground_state": {"method": "r²SCAN", "program": "dft", "energy_above_hull_meV_per_atom": 116, "magnetic_order": "none"}, "notes_on_the_results": {"notes": ["HSE06 puts the conduction bottom at Γ, so the electrons' masses may differ from these.", "HSE06 puts the valence top near k = (0, 0.89, 0.33), so the holes' masses may differ from these.", "The gap of these bands, 0.45 eV, is well under HSE06's with spin–orbit coupling, 0.79, but HSE06 can overstate the gaps of such compounds, so either may be the nearer.", "The remaining notes are on the crystal's structure and ground state.", "In r²SCAN, a gap as narrow as this crystal's is often half the real one, or less."]}, "run_times": {"this_property": ["r²SCAN single point with band energies, 2 runs (10 atoms, 96 k-points): 14 s (bands at 2 k-points) and 26 s (bands at 51 k-points) on 4 vCPUs (AMD EPYC).", "r²SCAN single point with band energies, 5 runs (10 atoms, 96 k-points): from 18 s (bands at 277 k-points) to 26 s (bands at 320 k-points) on 16 vCPUs (AMD EPYC), summing to 1.8 min.", "BoltzTraP2, band interpolation and Boltzmann transport (10 atoms, 8 bands, 722 irreducible k-points): 27 s on 4 vCPUs (AMD EPYC).", "Together these used 34 vCPU-minutes."]}}